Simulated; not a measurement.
{"formula": "Sc2Ga3", "space_group": "Cmcm", "property": "magnetic ground state among collinear orders", "method": {"name": "r²SCAN", "program": "dft", "known_error": "On metals with no moment on V to Ni or in an f shell in our tests, it told rightly whether a magnet has a net moment or is an antiferromagnet in 4 of 7, gave moments to 7 of 18 that have no magnetic order, and made weak magnets' moments several times too large. Its competing phases and elements may have used any of our builds. Put on one zero, their energies agreed within 0.13 meV per atom in nine of ten, but about one magnetic run in fifty ended in another state."}, "notes": ["The moments are spins alone, and a site's is that within a sphere whose radius is about 0.4 of its atom's shortest bond.", "A label such as Sc2 counts that element's sites, in the structure's order.", "The polarisation is averaged over about 0.1 eV.", "r²SCAN can give a metal moments that are too large, or that the real one lacks, and can choose the wrong order."], "caution": "Some of these results are doubtful; see the notes after them.", "structure": {"cell": {"a": 3.424, "b": 25.554, "c": 4.181}, "sites": [["Sc", "4c", 0, 0.0731, 0.25], ["Sc", "4c", 0, 0.7888, 0.25], ["Ga", "4c", 0, 0.3797, 0.25], ["Ga", "4c", 0, 0.4756, 0.25], ["Ga", "4c", 0, 0.6758, 0.25]], "relaxed_in": "r²SCAN", "starting_structure": "a calculated one from the Alexandria database"}, "values": {"magnetic_order": "ferromagnetic", "kind_of_order_is_decided_in_this_method": true, "net_moment_μB_per_formula_unit": 0.51, "magnetisation_T": 0.065, "site_moments_μB": {"Sc2": 0.25}, "spin_polarisation_at_fermi_level_percent": 20, "list_of_orders": [{"order": "parallel spins", "energy_meV_per_magnetic_atom": 0}, {"order": "spins opposed in none of the Sc2–Sc2 pairs at 5.88 Å and all at 11.00 Å", "energy_meV_per_magnetic_atom": 4.6}, {"order": "spins opposed in all of the Sc2–Sc2 pairs at 5.88 Å (0.3 μB on only half of the Sc)", "energy_meV_per_magnetic_atom": 17.0}, {"order": "no moments", "energy_meV_per_magnetic_atom": 38}]}, "ground_state": {"method": "r²SCAN", "program": "dft", "energy_above_hull_meV_per_atom": 29}, "notes_on_the_results": {"notes": ["By their coarse meshes of k-points, the list's energies can be several meV off.", "Another structure of this formula, one from OQMD in space group Fdd2, lies 11 meV per atom below the crystal.", "This is the lowest state found from ten collinear starts. The list's distances and energies, per magnetic atom, are from rougher runs with fewer k-points, on the structure relaxed from parallel spins. With the two compared states relaxed and with the full k-points, the best other state lies 4.4 meV per magnetic atom higher. The atoms that count as magnetic here are half of the Sc."]}}